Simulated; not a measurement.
{"fragment": "CH3NC(CH3)O", "formula": "C3H6NO", "face": "Co(0001)", "about": "Part of a network of reactions for the thermal atomic layer deposition of Co on itself. The slab was cut from the crystal at rev-vdW-DF2's lattice (a = 2.478, c = 4.003 Å), and is 6.0 Å thick, with its lowest 50% of atoms held. It's a magnet in rev-vdW-DF2, with up to 1.7 μB on an atom, and the learned potentials that proposed its structures take no spin. In rev-vdW-DF2's tests of this slab with Cl, CO and an adatom, a finer k-mesh than the energies' moved an energy of adsorption by up to 0.02 eV (1.2%), a wider cell (where the site was the same) by 0.01 eV (0.7%), and more held layers by 0.02 eV (0.9%), where the percentages are of those energies' mean size. r²SCAN+rVV10 makes the clean slab a stronger magnet than rev-vdW-DF2 does (1.80 μB an atom against 1.67), and can stand apart on it: counted from CH₄ and H₂, it puts a C atom 0.67 eV higher, against at most 0.13 on the pure metals without spin.", "method": "Plane-wave PAW DFT. rev-vdW-DF2 made the structures and vibrations, from starts that learned potentials proposed, and r²SCAN+rVV10, optB88-vdW and RPBE are single points on those structures. optB88-vdW is close kin to rev-vdW-DF2, so their agreement shows little, and RPBE has no dispersion, so it binds large fragments too weakly. A star marks what is adsorbed. Each fragment is alone in its cell on a clean face, where a film that grows is crowded and rough. Energies are electronic, with no zero-point energy unless they say so. The slab is Co64, with its lowest 32 atoms held, in a cell of 0.85 nm² by 25 Å, with a dipole correction. Its k-mesh is 2×2 shifted for structures and 3×3 shifted for energies, which are extrapolated from a Gaussian smearing of 0.2 eV. Each energy had a search for lower electronic states. rev-vdW-DF2's also tested for a magnet, and the other methods have spin only where it found one. Free molecules and solids were relaxed in rev-vdW-DF2 too, in cells and meshes of their own, and each method has one cutoff for them and the slab. Atoms count as bonded within 1.22 times the sum of their covalent radii plus 0.1 Å, and hollows of different stacking aren't told apart. Wavenumbers are with the slab held still, so by the reduced mass the stretch of a bond to one of its atoms is too low, by up to about half where that atom is much the lighter.", "search": "The learned potential PET-MAD relaxed 112 starts, which were made by docking it at random sites. It then tried 96 changes to the lowest. Another learned potential relaxed 144 more starts. DFT relaxed 5 of the proposed structures.", "known_errors": ["Against 9 binding energies of H, O and small molecules on Ru, Rh and Ir, derived from measurements, the mean absolute error was 0.33 eV (29% of the mean size) in rev-vdW-DF2, 0.49 (43%) in r²SCAN+rVV10, 0.33 (29%) in optB88-vdW and 0.29 (25%) in RPBE. In rev-vdW-DF2, all of them were too strong. RPBE's error is mostly that of NH₃ and two alkanes, which it binds too weakly or not at all. In rev-vdW-DF2, 7 differences between them of over 0.2 eV (0.61 on average) were 25% off, and 100% had the right sign. So rev-vdW-DF2 missed our pass mark (0.2 eV and 25%, with differences under 50% off and 85% right in sign). Trends between faces are barely tested. No measured case had a halogen, a precursor or a large ligand, or was on Mo or a compound.", "A random 75 early fragments were searched again, about three times as hard and from another seed. In rev-vdW-DF2 that found a state over 0.1 eV lower (3% of a mean formation energy) in 6 of them, by at most 0.8 eV. The larger ones among them had had about 50 to 65 starts on PET-MAD, where later ones have 112."], "first_starts_that_became_something_else_on_PET-MAD": {"CH3NC(CH2)O* + H*": 5, "CH3C(O)NCH* + 2 H*": 3, "CH3C(O)NCH2* + H*": 2, "CH3CNCH3* + O*": 1}, "formation_energy_eV": {"reaction": "3 CH4(g) + NH3(g) + H2O(g) → CH3NC(CH3)O* + 5.5 H2(g)", "rev-vdW-DF2": 2.19, "r²SCAN+rVV10": 2.39, "optB88-vdW": 2.06, "RPBE": 3.91, "range": "1.85 eV, 70% of their mean size (0.33 eV without RPBE)", "signs": "agree"}, "in_rev-vdW-DF2": {"bonded": "N to 2 Co; O to 1 Co", "bonds_to_the_slab_Å": {"N5–Co(s)": [2.14, 2.14], "O11–Co(s)": [1.95]}, "own_bonds_Å": {"C1–N5": 1.47, "N5–C6": 1.35, "C6–C7": 1.5, "C6–O11": 1.27}, "bader_charge_e": -0.55, "bader_charges_e": {"C1": 0.31, "N5": -1.11, "C6": 1.25, "C7": 0.02, "O11": -1.14}, "work_function_eV": {"clean": 5.21, "with_it": 3.96}, "d_band_centre_of_the_bonded_atoms_when_clean_eV": -1.39, "moment_of_the_cell_μB": {"clean": 106.89, "with_it": 106.68}, "largest_move_of_a_slab_atom_Å": 0.11, "wavenumbers_cm-1": "64 91 101 126 133 207 213 253 291 368 551 555 597 819 985 1008 1069 1071 1104 1323 1357 1378 1395 1408 1433 1448 1491 2816 2930 2954 2983 3007 3067", "poses_and_their_eV_above_it_on_the_structures_mesh": [["N to 2 Co; O to 1 Co", 0.0], ["N to 1 Co; O to 2 Co", 0.02], ["N to 1 Co; O to 1 Co", 0.02], ["N to 2 Co; O to 2 Co", 0.18]], "structure_Å": "C1 0.00 0.00 2.67; H2 0.38 0.82 3.30; H3 -0.77 0.45 2.01; H4 -0.52 -0.75 3.29; N5 1.07 -0.61 1.86; C6 2.07 -1.19 2.57; C7 2.07 -1.20 4.07; H8 1.17 -1.71 4.47; H9 2.06 -0.17 4.47; H10 2.97 -1.72 4.42; O11 3.05 -1.75 1.99; Co(s) 1.74 0.41 0.11; Co(s) 0.52 -1.70 0.10; Co(s) 3.07 -1.76 0.05"}, "run_times": ["a search for a fragment's poses with the learned potential PET-MAD (75 atoms): 771 s on 16 vCPUs (AMD EPYC).", "relaxations with a learned potential, and not DFT (75 atoms): 35 s on one shared H100.", "rev-vdW-DF2 relaxation of a slab, 6 runs (64 to 75 atoms): 82 to 653 s each on 16 vCPUs (AMD EPYC, Intel Xeon).", "rev-vdW-DF2 single point on a slab, with a search for lower electronic states, 4 runs (64 to 75 atoms): 125 to 480 s each on 16 vCPUs (AMD EPYC, Intel Xeon).", "r²SCAN+rVV10 single point on a slab, with a search for lower electronic states, 2 runs (64 to 75 atoms): 301 to 618 s each on 16 vCPUs (AMD EPYC, Intel Xeon).", "optB88-vdW single point on a slab, with a search for lower electronic states, 2 runs (64 to 75 atoms): 136 to 309 s each on 16 vCPUs (AMD EPYC).", "RPBE single point on a slab, with a search for lower electronic states, 2 runs (64 to 75 atoms): 103 to 486 s each on 16 vCPUs (AMD EPYC, Intel Xeon).", "rev-vdW-DF2 force constants of an adsorbate by finite differences in the DFT code, 2 runs (75 atoms): 1,273 to 1,510 s each on 16 vCPUs (Intel Xeon)."]}